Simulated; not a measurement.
{"formula": "FeRh6Al5", "space_group": "Cmmm", "property": "orbital make-up of the electronic states", "method": {"name": "r²SCAN, with Löwdin's projections of the states", "program": "our DFT code", "known_error": "In our tests on 61 crystals, our DFT code and VASP agreed within 0.05 eV on a centre and 1 point on a share nine times in ten, but another choice of orbitals often changes a share by 10 to 60% of itself, and typically moves a centre by 0.1 eV, or by 0.3 for an early metal's d and 0.7 for a metal's p."}, "notes": ["Our DFT code projects the states on free atoms' orbitals, made orthogonal by Löwdin's method, and our own script averages over energy, so counts and shares are approximate.", "A shell's centre is the mean energy of the middle 80% of its filled states, over all its element's atoms, and its marks are the means around their 10% and 90% points. Its count includes its share of the bonds, so a formally empty shell has one too.", "Energies are from the Fermi level, and states are counted down to −12 eV, or −17 for Al 3p. A shell may have gaps between its marks, so its centre is a mean and needn't be a level. Weight in a distant band can pull a mark far out, and the centre too.", "Densities of states are of both spins, and are converged to about 5%, except beside narrow peaks and in dips. Those at the Fermi level are averaged over about 0.1 eV, so beside a steep edge they take in its tail.", "The rest of the states lies in shells that aren't named, such as most elements' outer s, or in no orbital, as between the atoms. Most metals' empty p shells aren't projected on, so their neighbours' counts and shares take in part of that weight.", "The remaining notes are on the crystal's structure and ground state.", "r²SCAN puts the magnetic metals Cr, Fe and Co too low in energy beside many of their compounds, so one that has been made can seem unstable, most of all where that element is among its competing phases.", "r²SCAN can give a metal moments that are too large, or that the real one lacks, and can choose the wrong order."], "values": {"filled_shells": {"Fe 3d": {"electrons_per_atom": 6.4, "centre_eV": -4.14, "lower_mark_eV": -5.8, "upper_mark_eV": -1.5}, "Rh 4d": {"electrons_per_atom": 8.5, "centre_eV": -3.42, "lower_mark_eV": -5.8, "upper_mark_eV": -1.7}, "Al 3p": {"electrons_per_atom": 2.1, "centre_eV": -4.64, "lower_mark_eV": -7.9, "upper_mark_eV": -1.7}}, "states_at_the_fermi_level_per_eV_per_atom": 0.24, "mean_states_per_eV_per_atom_in_ranges_from_the_fermi_level": {"−1.5 to 0 eV": 0.28, "−0.3 to 0 eV": 0.23, "0 to 0.3 eV": 0.34, "0 to 1.5 eV": 0.57}, "shares_at_the_fermi_level_percent": {"Rh 4d": 55, "Fe 3d": 22, "Al 3p": 17, "the rest": 6}, "states_at_the_fermi_level_per_eV_per_atom_of_its_element": {"Fe 3d": 0.66, "Rh 4d": 0.27, "Al 3p": 0.097}}, "structure": {"cell": {"a": 4.216, "b": 12.657, "c": 5.953}, "sites": [["Fe", "2a", 0, 0, 0], ["Rh", "4l", 0, 0.5, 0.251], ["Rh", "8n", 0, 0.1673, 0.2508], ["Al", "2d", 0, 0, 0.5], ["Al", "4i", 0, 0.3342, 0], ["Al", "4j", 0, 0.3333, 0.5]], "relaxed_in": "r²SCAN", "starting_structure": "a guess, made by putting other elements into another crystal's structure, and relaxing or resizing it with learned potentials"}, "ground_state": {"method": "r²SCAN", "program": "our DFT code", "energy_above_hull_meV_per_atom": 5, "magnetic_order": "antiferromagnetic"}, "notes_on_the_results": {"notes": ["Within 1.5 eV of the Fermi level the density of states, per eV and atom and averaged over about 0.1 eV, is highest (0.75) at +0.90 eV. It stays above half of that from +0.18 to +1.48 eV. Within 1.5 eV of the Fermi level it is lowest (0.20) at −0.30 eV."]}, "run_times": {"this_property": ["Our DFT code, r²SCAN single point with density of states (24 atoms, 162 k-points, 1,056-point k-mesh for the density of states, spin-polarised): 2.7 min on 16 vCPUs (AMD EPYC)."]}}